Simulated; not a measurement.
{"formula": "Mg5RhCu4", "space_group": "P4/mmm", "property": "electric field gradients and quadrupole couplings", "method": {"name": "r²SCAN", "program": "dft", "known_error": "In our tests on 74 crystals, 83 quadrupole couplings of various elements lay typically 10% from the measured ones, and within 25% four times in five, though small ones can be far off."}, "notes": ["The gradients are for atoms at rest. Vzz is the tensor's principal value of largest size. A coupling is the size of eQVzz/h, for the isotope's tabulated quadrupole moment Q (Stone, IAEA, INDC(NDS)-0833, 2021). A site's number counts its element's sites in the structure's order."], "caution": "Some of these results are doubtful; see the notes after them.", "structure": {"cell": {"a": 3.136, "c": 15.359}, "sites": [["Mg", "1a", 0, 0, 0], ["Mg", "2g", 0, 0, 0.2013], ["Mg", "2g", 0, 0, 0.4043], ["Rh", "1d", 0.5, 0.5, 0.5], ["Cu", "2h", 0.5, 0.5, 0.1013], ["Cu", "2h", 0.5, 0.5, 0.3031]], "relaxed_in": "r²SCAN", "starting_structure": "a calculated one from the Alexandria database"}, "values": {"sites": {"Mg1": {"Vzz_1e21_V_per_m2": -0.15, "asymmetry": 0.0, "isotope": "25Mg", "quadrupole_coupling_size_MHz": 0.717, "highest_NQR_line_MHz": 0.215}, "Mg2": {"Vzz_1e21_V_per_m2": 0.03}, "Mg3": {"Vzz_1e21_V_per_m2": 0.19, "asymmetry": 0.0, "isotope": "25Mg", "quadrupole_coupling_size_MHz": 0.892, "highest_NQR_line_MHz": 0.268}, "Rh": {"Vzz_1e21_V_per_m2": 3.15, "asymmetry": 0.0}, "Cu1": {"Vzz_1e21_V_per_m2": 0.24, "asymmetry": 0.0, "Vzz_axis": "along c", "isotope": "63Cu", "quadrupole_coupling_size_MHz": 1.26, "highest_NQR_line_MHz": 0.63}, "Cu2": {"Vzz_1e21_V_per_m2": -1.5, "asymmetry": 0.0, "Vzz_axis": "along c (towards a neighbouring Rh)", "isotope": "63Cu", "quadrupole_coupling_size_MHz": 7.99, "highest_NQR_line_MHz": 4.0}}}, "ground_state": {"method": "r²SCAN", "program": "dft", "energy_above_hull_meV_per_atom": 61, "magnetic_order": "none"}, "notes_on_the_results": {"notes": ["At Cu1, a coarser mesh of k-points changes the gradient by 10%.", "By Löwdin's projections, Cu1's d orbitals hold 9.86 electrons, and dxy + dx²−y² − (dxz + dyz)/2 − dz² is 0.00, with z along the axis of Vzz; Cu2's d orbitals hold 9.86 electrons, and dxy + dx²−y² − (dxz + dyz)/2 − dz² is +0.01, with z along the axis of Vzz. These counts move charge from anions to cations, so they compare only between sites with like neighbours, and to about 0.03 electron. A positive imbalance makes Vzz more positive, but uneven p orbitals, which aren't counted, often outweigh it.", "At Mg1, Mg2, Mg3 and Rh, a coarser mesh of k-points may change the gradient by up to a quarter, or by 0.04 × 10²¹ V/m² where it is small.", "At Mg2 the asymmetry comes out as 0.00, and 25Mg's coupling and highest NQR line as 0.139 and 0.042 MHz. Only Vzz is given as a value, and it shows only that the gradient is near zero, since in a metal so small a one may be mostly the k-mesh's noise."]}, "run_times": {"this_property": ["r²SCAN single point with electric field gradients (10 atoms, 2,646 k-points): 19 s on 16 vCPUs (AMD EPYC).", "r²SCAN single point with electric field gradients (10 atoms, 1,176 k-points): 24 s on 4 vCPUs (AMD EPYC).", "r²SCAN single point (10 atoms, 576 k-points): 24 s on 4 vCPUs (AMD EPYC).", "Together these used 8.3 vCPU-minutes."]}}